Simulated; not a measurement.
{"formula": "Zr2PdC", "space_group": "Cmcm", "property": "relaxed structure and formation energy", "method": {"name": "r²SCAN", "program": "dft", "known_error": "On alloys and other crystals with few anions or none in our tests, it missed measured formation enthalpies by 0.05 eV per atom and volumes by 1.5% on average. Its competing phases and elements may have used any of our builds. Put on one zero, their energies agreed within 0.13 meV per atom in nine of ten, but about one magnetic run in fifty ended in another state."}, "notes": ["A learned potential took the relaxation's first steps, and DFT finished it. No distortion of lower symmetry was looked for, except any that an order of spins or orbitals brings, so the crystal may be unstable against one.", "The hull is built from a list of measured and predicted phases of these elements, in the same method. Most of those were relaxed by a learned potential and then loosely by DFT, which in a few left the potential's cell as it was.", "In our tests the cohesive energies of 22 transition metals missed by 0.4 eV per atom on average, and a compound carries its elements' errors in proportion.", "The states at the Fermi level are averaged over about 0.1 eV.", "A label such as Zr1 counts that element's sites, in the structure's order.", "Our list of phases has no other structure of this formula, so none was compared."], "values": {"formation_energy_eV_per_atom": -0.808, "energy_above_hull_meV_per_atom": 54, "cohesive_energy_eV_per_atom": 6.58, "band_gap_eV": 0.0, "states_at_fermi_level_per_eV_per_atom": 0.55, "unenhanced_sommerfeld_coefficient_mJ_per_K2_per_mol_of_atoms": 1.3, "density_g_per_cm3": 7.79, "volume_Å3_per_atom": 16.04, "magnetic_order": "none", "dimensions_of_bonding": 3, "is_polar": false, "nearest_neighbours_Å": {"Zr–C": 2.29, "Zr–Pd": 2.75}, "neighbours": {"Zr1": "2 C at 2.31 Å (90° apart), 6 Pd (2 at 2.84 and 4 at 3.01 Å) and 7 Zr (1 at 3.23, 2 at 3.27 and 4 at 3.42 Å)", "Zr2": "4 C (2 at 2.29 and 2 at 2.37 Å), 1 Pd at 2.75 Å and 11 Zr at 3.19 to 3.42 Å", "Pd": "7 Zr (1 at 2.75, 2 at 2.84 and 4 at 3.01 Å) and 4 Pd (2 at 2.76 and 2 at 3.27 Å)", "C": "6 Zr (2 at 2.29, 2 at 2.31 and 2 at 2.37 Å) [CZr₆ octahedron, angles 86 to 94°]"}, "lowest_mixture_of_other_formulas": [{"formula": "Zr6C5", "space_group": "C2/m", "share_of_atoms": 0.55, "formation_energy_eV_per_atom": -0.975, "structure_is_from": "Alexandria"}, {"formula": "Zr7Pd10", "space_group": "Cmce", "share_of_atoms": 0.283, "formation_energy_eV_per_atom": -0.75, "structure_is_by_analogy": true}, {"formula": "ZrPd", "space_group": "Cmcm", "share_of_atoms": 0.167, "formation_energy_eV_per_atom": -0.68, "structure_is_from": "the Materials Project"}], "energy_above_that_mixture_meV_per_atom": 54}, "structure": {"cell": {"a": 3.271, "b": 16.613, "c": 4.725}, "sites": [["Zr", "4c", 0, 0.0971, 0.25], ["Zr", "4c", 0, 0.2914, 0.25], ["Pd", "4c", 0, 0.4572, 0.25], ["C", "4c", 0, 0.695, 0.25]], "relaxed_in": "r²SCAN", "before_relaxation": {"source": "a calculated one from the Alexandria database", "space_group": "Cmcm", "cell": {"a": 3.279, "b": 16.799, "c": 4.74}, "sites": [["Zr", "4c", 0, 0.0981, 0.25], ["Zr", "4c", 0, 0.2908, 0.25], ["Pd", "4c", 0, 0.4563, 0.25], ["C", "4c", 0, 0.6952, 0.25]]}}, "notes_on_the_results": {"notes": ["Through its 2 C, Zr1 shares an edge with 1 Zr, and corners with 8 Zr (Zr–C–Zr 90 to 180°). Through its 4 C, Zr2 shares edges with 5 Zr, and corners with 10 Zr (Zr–C–Zr 91 to 180°). That count leaves out Pd.", "The formation energy is relative to ω-Zr (lower in r²SCAN than its usual form), fcc Pd (ferromagnetic in r²SCAN, unlike the real metal; the moments lower that metal by about 10 meV per Pd atom) and graphite.", "No lower state came from starting with parallel or opposed spins. The first, coarse run had moments, which died in the relaxation."]}, "run_times": {"relaxation_and_ground_state": ["The learned potential PET-MAD, first guess at the structure, which DFT may not use (8 atoms): 9 s on 4 vCPUs (Intel Xeon).", "r²SCAN single point, 9 runs (8 atoms): from 10 s (288 k-points, light settings) to 39 s (288 k-points, spin-polarised, light settings) on 4 vCPUs (AMD EPYC), summing to 3.3 min.", "r²SCAN single point, 2 runs (16 atoms, 144 k-points, spin-polarised, light settings): 10 to 20 s each on 16 vCPUs (AMD EPYC).", "r²SCAN relaxation (8 atoms, 336 k-points, spin-polarised, 6 steps): 20 s on 16 vCPUs (AMD EPYC).", "r²SCAN single point with band energies (8 atoms, 336 k-points, bands at 291 k-points): 9 s on 16 vCPUs (AMD EPYC).", "Together these used 29 vCPU-minutes."]}}